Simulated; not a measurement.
{"formula": "Ba(OH)I·4H2O", "space_group": "P-1", "property": "shifts of the vibrations at Γ with pressure", "method": {"name": "harmonic modes at Γ, from force constants by displacements in r²SCAN+rVV10, in cells with 2% less and more volume, with the shape and atoms relaxed", "program": "The DFT code, with our own scripts for the modes and their slopes", "known_error": "In our tests on 14 insulators without moments, half of 62 measured slopes, all under 10 cm⁻¹ per GPa, were met within 0.4, and nine in ten within 1.1."}, "notes": ["A Grüneisen parameter is −d ln ν/d ln V, and a slope is that times the frequency over the bulk modulus, both at zero pressure and 0 K.", "Under 50 cm⁻¹ neither a Grüneisen parameter nor a slope counts as a value, since a small error in the forces can change them much.", "In our tests, two codes' Grüneisen parameters differed by up to 0.15 for lines above 170 cm⁻¹, and mostly by up to 0.4 for those from 90 to 150, and none under 90 was compared. For a line near 90 cm⁻¹ that pressure softens fast, they were −5.9 and −4.4.", "Polar modes are taken at their transverse frequencies.", "The cell's angles change too, so the axes' changes needn't add up to the volume's.", "The values leave out spin–orbit coupling.", "The remaining notes are on the crystal's structure and ground state.", "The gap in r²SCAN+rVV10 is typically 20 to 30% too narrow, by our tests.", "With spin–orbit coupling a gap in r²SCAN+rVV10 is usually too narrow, so it needn't be nearer the real one than the gap without."], "caution": "Some of these results are doubtful; see the notes after them.", "values": {"highest_mode_slope_cm-1_per_GPa": 2.4, "highest_mode_gruneisen_parameter": 0.02, "least_gruneisen_parameter_of_modes_from_50_cm-1": -0.78, "modes": [{"frequency_cm-1": 40, "symmetry": "Au", "allowed_in": "infrared", "gruneisen_parameter": null, "slope_cm-1_per_GPa": null, "kinetic_energy_and_motion": "I 63%, Ba 24%"}, {"frequency_cm-1": 46, "symmetry": "Ag", "allowed_in": "Raman", "gruneisen_parameter": null, "slope_cm-1_per_GPa": null, "kinetic_energy_and_motion": "I 89%"}, {"frequency_cm-1": 48, "symmetry": "Au", "allowed_in": "infrared", "gruneisen_parameter": null, "slope_cm-1_per_GPa": null, "kinetic_energy_and_motion": "I 61%, Ba 28%"}, {"frequency_cm-1": 53, "symmetry": "Ag", "allowed_in": "Raman", "gruneisen_parameter": 2.3, "slope_cm-1_per_GPa": 4.4, "kinetic_energy_and_motion": "Ba 69%, I 22%"}, {"frequency_cm-1": 56, "symmetry": "Ag", "allowed_in": "Raman", "gruneisen_parameter": 0.8, "slope_cm-1_per_GPa": 1.6, "kinetic_energy_and_motion": "I 95%"}, {"frequency_cm-1": 69, "symmetry": "Ag", "allowed_in": "Raman", "gruneisen_parameter": 2.5, "slope_cm-1_per_GPa": 6.2, "kinetic_energy_and_motion": "I 73%"}, {"frequency_cm-1": 82, "symmetry": "Ag", "allowed_in": "Raman", "gruneisen_parameter": 0.6, "slope_cm-1_per_GPa": 1.9, "kinetic_energy_and_motion": "Ba 83%"}, {"frequency_cm-1": 85, "symmetry": "Au", "allowed_in": "infrared", "gruneisen_parameter": 3.0, "slope_cm-1_per_GPa": 9.1, "kinetic_energy_and_motion": "I 53%, Ba 42%"}, {"frequency_cm-1": 87, "symmetry": "Ag", "allowed_in": "Raman", "gruneisen_parameter": 0.2, "slope_cm-1_per_GPa": 0.6, "kinetic_energy_and_motion": "O 46%, Ba 42%"}, {"frequency_cm-1": 100, "symmetry": "Ag", "allowed_in": "Raman", "gruneisen_parameter": 0.7, "slope_cm-1_per_GPa": 2.3, "kinetic_energy_and_motion": "O 49%, Ba 45%"}, {"frequency_cm-1": 105, "symmetry": "Au", "allowed_in": "infrared", "gruneisen_parameter": 0.2, "slope_cm-1_per_GPa": 0.8, "kinetic_energy_and_motion": "O 70%, Ba 21%"}, {"frequency_cm-1": 128, "symmetry": "Ag", "allowed_in": "Raman", "gruneisen_parameter": 1.1, "slope_cm-1_per_GPa": 5.0, "kinetic_energy_and_motion": "O 88%; shifts H₂O groups"}, {"frequency_cm-1": 141, "symmetry": "Au", "allowed_in": "infrared", "gruneisen_parameter": 0.8, "slope_cm-1_per_GPa": 4.1, "kinetic_energy_and_motion": "O 79%; shifts H₂O groups"}, {"frequency_cm-1": 148, "symmetry": "Ag", "allowed_in": "Raman", "gruneisen_parameter": 1.0, "slope_cm-1_per_GPa": 5.2, "kinetic_energy_and_motion": "O 86%; shifts H₂O groups"}, {"frequency_cm-1": 161, "symmetry": "Au", "allowed_in": "infrared", "gruneisen_parameter": 1.2, "slope_cm-1_per_GPa": 6.8, "kinetic_energy_and_motion": "O 82%; shifts H₂O groups"}, {"frequency_cm-1": 167, "symmetry": "Ag", "allowed_in": "Raman", "gruneisen_parameter": 0.9, "slope_cm-1_per_GPa": 5.5, "kinetic_energy_and_motion": "O 86%"}, {"frequency_cm-1": 167, "symmetry": "Au", "allowed_in": "infrared", "gruneisen_parameter": 0.8, "slope_cm-1_per_GPa": 4.8, "kinetic_energy_and_motion": "O 83%"}, {"frequency_cm-1": 173, "symmetry": "Ag", "allowed_in": "Raman", "gruneisen_parameter": 1.18, "slope_cm-1_per_GPa": 7.3, "kinetic_energy_and_motion": "O 87%; shifts H₂O groups"}, {"frequency_cm-1": 176, "symmetry": "Au", "allowed_in": "infrared", "gruneisen_parameter": 1.0, "slope_cm-1_per_GPa": 6.3, "kinetic_energy_and_motion": "O 86%; shifts H₂O groups"}, {"frequency_cm-1": 182, "symmetry": "Ag", "allowed_in": "Raman", "gruneisen_parameter": 0.89, "slope_cm-1_per_GPa": 5.8, "kinetic_energy_and_motion": "O 87%; shifts H₂O groups"}, {"frequency_cm-1": 188, "symmetry": "Au", "allowed_in": "infrared", "gruneisen_parameter": 1.09, "slope_cm-1_per_GPa": 7.4, "kinetic_energy_and_motion": "O 77%; shifts H₂O groups"}, {"frequency_cm-1": 193, "symmetry": "Ag", "allowed_in": "Raman", "gruneisen_parameter": 1.78, "slope_cm-1_per_GPa": 12.4, "kinetic_energy_and_motion": "O 90%; shifts H₂O groups"}, {"frequency_cm-1": 195, "symmetry": "Au", "allowed_in": "infrared", "gruneisen_parameter": 0.83, "slope_cm-1_per_GPa": 5.8, "kinetic_energy_and_motion": "O 88%; shifts H₂O groups"}, {"frequency_cm-1": 198, "symmetry": "Ag", "allowed_in": "Raman", "gruneisen_parameter": 1.45, "slope_cm-1_per_GPa": 10.4, "kinetic_energy_and_motion": "O 87%; shifts H₂O groups"}, {"frequency_cm-1": 201, "symmetry": "Au", "allowed_in": "infrared", "gruneisen_parameter": 1.7, "slope_cm-1_per_GPa": 12.3, "kinetic_energy_and_motion": "O 83%; shifts H₂O groups"}, {"frequency_cm-1": 206, "symmetry": "Ag", "allowed_in": "Raman", "gruneisen_parameter": 1.63, "slope_cm-1_per_GPa": 12.1, "kinetic_energy_and_motion": "O 90%; shifts H₂O groups"}, {"frequency_cm-1": 206, "symmetry": "Au", "allowed_in": "infrared", "gruneisen_parameter": 1.67, "slope_cm-1_per_GPa": 12.4, "kinetic_energy_and_motion": "O 85%; shifts H₂O groups"}, {"frequency_cm-1": 212, "symmetry": "Au", "allowed_in": "infrared", "gruneisen_parameter": 1.0, "slope_cm-1_per_GPa": 7.6, "kinetic_energy_and_motion": "O 81%; shifts H₂O groups"}, {"frequency_cm-1": 216, "symmetry": "Ag", "allowed_in": "Raman", "gruneisen_parameter": 0.84, "slope_cm-1_per_GPa": 6.6, "kinetic_energy_and_motion": "O 85%; shifts H₂O groups"}, {"frequency_cm-1": 223, "symmetry": "Ag", "allowed_in": "Raman", "gruneisen_parameter": 1.44, "slope_cm-1_per_GPa": 11.6, "kinetic_energy_and_motion": "O 87%; shifts H₂O groups"}, {"frequency_cm-1": 244, "symmetry": "Au", "allowed_in": "infrared", "gruneisen_parameter": 1.51, "slope_cm-1_per_GPa": 13.3, "kinetic_energy_and_motion": "O 88%; shifts H₂O groups"}, {"frequency_cm-1": 262, "symmetry": "Au", "allowed_in": "infrared", "gruneisen_parameter": 1.32, "slope_cm-1_per_GPa": 12.5, "kinetic_energy_and_motion": "O 90%; shifts H₂O groups"}, {"frequency_cm-1": 264, "symmetry": "Ag", "allowed_in": "Raman", "gruneisen_parameter": 1.5, "slope_cm-1_per_GPa": 14.2, "kinetic_energy_and_motion": "O 83%; shifts H₂O groups"}, {"frequency_cm-1": 299, "symmetry": "Ag", "allowed_in": "Raman", "gruneisen_parameter": 1.51, "slope_cm-1_per_GPa": 16.3, "kinetic_energy_and_motion": "O 89%; shifts H₂O groups"}, {"frequency_cm-1": 299, "symmetry": "Au", "allowed_in": "infrared", "gruneisen_parameter": 1.51, "slope_cm-1_per_GPa": 16.3, "kinetic_energy_and_motion": "O 87%; shifts H₂O groups"}, {"frequency_cm-1": 344, "symmetry": "Au", "allowed_in": "infrared", "gruneisen_parameter": 1.59, "slope_cm-1_per_GPa": 19.8, "kinetic_energy_and_motion": "O 89%; shifts H₂O groups"}, {"frequency_cm-1": 348, "symmetry": "Ag", "allowed_in": "Raman", "gruneisen_parameter": 1.54, "slope_cm-1_per_GPa": 19.3, "kinetic_energy_and_motion": "O 88%; shifts H₂O groups"}, {"frequency_cm-1": 355, "symmetry": "Au", "allowed_in": "infrared", "gruneisen_parameter": 1.58, "slope_cm-1_per_GPa": 20.2, "kinetic_energy_and_motion": "O 89%"}, {"frequency_cm-1": 358, "symmetry": "Ag", "allowed_in": "Raman", "gruneisen_parameter": 1.61, "slope_cm-1_per_GPa": 20.8, "kinetic_energy_and_motion": "O 88%; shifts H₂O groups"}, {"frequency_cm-1": 465, "symmetry": "Au", "allowed_in": "infrared", "gruneisen_parameter": -0.57, "slope_cm-1_per_GPa": -9.6, "kinetic_energy_and_motion": "H 94%; turns H₂O groups"}, {"frequency_cm-1": 471, "symmetry": "Ag", "allowed_in": "Raman", "gruneisen_parameter": -0.78, "slope_cm-1_per_GPa": -13.2, "kinetic_energy_and_motion": "H 94%; turns H₂O groups"}, {"frequency_cm-1": 480, "symmetry": "Au", "allowed_in": "infrared", "gruneisen_parameter": -0.67, "slope_cm-1_per_GPa": -11.7, "kinetic_energy_and_motion": "H 94%; turns H₂O groups"}, {"frequency_cm-1": 482, "symmetry": "Ag", "allowed_in": "Raman", "gruneisen_parameter": -0.43, "slope_cm-1_per_GPa": -7.5, "kinetic_energy_and_motion": "H 95%; turns H₂O groups"}, {"frequency_cm-1": 523, "symmetry": "Au", "allowed_in": "infrared", "gruneisen_parameter": -0.09, "slope_cm-1_per_GPa": -1.6, "kinetic_energy_and_motion": "H 96%; turns H₂O groups"}, {"frequency_cm-1": 528, "symmetry": "Ag", "allowed_in": "Raman", "gruneisen_parameter": -0.21, "slope_cm-1_per_GPa": -4.1, "kinetic_energy_and_motion": "H 95%; turns H₂O groups"}, {"frequency_cm-1": 543, "symmetry": "Ag", "allowed_in": "Raman", "gruneisen_parameter": -0.3, "slope_cm-1_per_GPa": -5.8, "kinetic_energy_and_motion": "H 95%; turns H₂O groups"}, {"frequency_cm-1": 556, "symmetry": "Ag", "allowed_in": "Raman", "gruneisen_parameter": -0.08, "slope_cm-1_per_GPa": -1.7, "kinetic_energy_and_motion": "H 96%; turns H₂O groups"}, {"frequency_cm-1": 569, "symmetry": "Au", "allowed_in": "infrared", "gruneisen_parameter": -0.44, "slope_cm-1_per_GPa": -8.9, "kinetic_energy_and_motion": "H 95%"}, {"frequency_cm-1": 592, "symmetry": "Au", "allowed_in": "infrared", "gruneisen_parameter": -0.02, "slope_cm-1_per_GPa": -0.5, "kinetic_energy_and_motion": "H 95%; turns H₂O groups"}, {"frequency_cm-1": 600, "symmetry": "Ag", "allowed_in": "Raman", "gruneisen_parameter": -0.12, "slope_cm-1_per_GPa": -2.7, "kinetic_energy_and_motion": "H 95%; turns H₂O groups"}, {"frequency_cm-1": 624, "symmetry": "Au", "allowed_in": "infrared", "gruneisen_parameter": 0.02, "slope_cm-1_per_GPa": 0.5, "kinetic_energy_and_motion": "H 94%; turns H₂O groups"}, {"frequency_cm-1": 670, "symmetry": "Au", "allowed_in": "infrared", "gruneisen_parameter": 0.05, "slope_cm-1_per_GPa": 1.2, "kinetic_energy_and_motion": "H 95%; turns H₂O groups"}, {"frequency_cm-1": 671, "symmetry": "Ag", "allowed_in": "Raman", "gruneisen_parameter": -0.02, "slope_cm-1_per_GPa": -0.6, "kinetic_energy_and_motion": "H 95%; turns H₂O groups"}, {"frequency_cm-1": 687, "symmetry": "Au", "allowed_in": "infrared", "gruneisen_parameter": 0.11, "slope_cm-1_per_GPa": 2.8, "kinetic_energy_and_motion": "H 94%; turns H₂O groups"}, {"frequency_cm-1": 689, "symmetry": "Ag", "allowed_in": "Raman", "gruneisen_parameter": 0.09, "slope_cm-1_per_GPa": 2.3, "kinetic_energy_and_motion": "H 94%; turns H₂O groups"}, {"frequency_cm-1": 759, "symmetry": "Ag", "allowed_in": "Raman", "gruneisen_parameter": 0.05, "slope_cm-1_per_GPa": 1.4, "kinetic_energy_and_motion": "H 93%; turns H₂O groups"}, {"frequency_cm-1": 770, "symmetry": "Au", "allowed_in": "infrared", "gruneisen_parameter": 0.07, "slope_cm-1_per_GPa": 1.8, "kinetic_energy_and_motion": "H 93%; turns H₂O groups"}, {"frequency_cm-1": 833, "symmetry": "Au", "allowed_in": "infrared", "gruneisen_parameter": 0.15, "slope_cm-1_per_GPa": 4.6, "kinetic_energy_and_motion": "H 95%"}, {"frequency_cm-1": 836, "symmetry": "Ag", "allowed_in": "Raman", "gruneisen_parameter": 0.16, "slope_cm-1_per_GPa": 4.8, "kinetic_energy_and_motion": "H 95%; turns OH groups"}, {"frequency_cm-1": 886, "symmetry": "Ag", "allowed_in": "Raman", "gruneisen_parameter": 0.35, "slope_cm-1_per_GPa": 11.2, "kinetic_energy_and_motion": "H 95%; turns H₂O groups"}, {"frequency_cm-1": 888, "symmetry": "Au", "allowed_in": "infrared", "gruneisen_parameter": 0.33, "slope_cm-1_per_GPa": 10.7, "kinetic_energy_and_motion": "H 95%; turns H₂O groups"}, {"frequency_cm-1": 911, "symmetry": "Au", "allowed_in": "infrared", "gruneisen_parameter": 0.12, "slope_cm-1_per_GPa": 3.9, "kinetic_energy_and_motion": "H 96%; turns H₂O groups"}, {"frequency_cm-1": 917, "symmetry": "Ag", "allowed_in": "Raman", "gruneisen_parameter": 0.13, "slope_cm-1_per_GPa": 4.3, "kinetic_energy_and_motion": "H 96%; turns H₂O groups"}, {"frequency_cm-1": 1021, "symmetry": "Ag", "allowed_in": "Raman", "gruneisen_parameter": 0.23, "slope_cm-1_per_GPa": 8.5, "kinetic_energy_and_motion": "H 97%; turns H₂O groups"}, {"frequency_cm-1": 1023, "symmetry": "Au", "allowed_in": "infrared", "gruneisen_parameter": 0.23, "slope_cm-1_per_GPa": 8.4, "kinetic_energy_and_motion": "H 97%; turns H₂O groups"}, {"frequency_cm-1": 1109, "symmetry": "Ag", "allowed_in": "Raman", "gruneisen_parameter": 0.35, "slope_cm-1_per_GPa": 13.9, "kinetic_energy_and_motion": "H 98%; turns H₂O groups"}, {"frequency_cm-1": 1113, "symmetry": "Au", "allowed_in": "infrared", "gruneisen_parameter": 0.35, "slope_cm-1_per_GPa": 14.1, "kinetic_energy_and_motion": "H 98%; turns H₂O groups"}, {"frequency_cm-1": 1647, "symmetry": "Au", "allowed_in": "infrared", "gruneisen_parameter": -0.02, "slope_cm-1_per_GPa": -1.1, "kinetic_energy_and_motion": "H 94%; bends H₂O groups"}, {"frequency_cm-1": 1650, "symmetry": "Ag", "allowed_in": "Raman", "gruneisen_parameter": -0.01, "slope_cm-1_per_GPa": -0.7, "kinetic_energy_and_motion": "H 94%; bends H₂O groups"}, {"frequency_cm-1": 1666, "symmetry": "Ag", "allowed_in": "Raman", "gruneisen_parameter": 0.0, "slope_cm-1_per_GPa": 0.1, "kinetic_energy_and_motion": "H 94%; bends H₂O groups"}, {"frequency_cm-1": 1667, "symmetry": "Au", "allowed_in": "infrared", "gruneisen_parameter": 0.03, "slope_cm-1_per_GPa": 1.6, "kinetic_energy_and_motion": "H 94%; bends H₂O groups"}, {"frequency_cm-1": 1681, "symmetry": "Au", "allowed_in": "infrared", "gruneisen_parameter": -0.01, "slope_cm-1_per_GPa": -0.6, "kinetic_energy_and_motion": "H 94%; bends H₂O groups"}, {"frequency_cm-1": 1690, "symmetry": "Ag", "allowed_in": "Raman", "gruneisen_parameter": 0.02, "slope_cm-1_per_GPa": 1.4, "kinetic_energy_and_motion": "H 95%; bends H₂O groups"}, {"frequency_cm-1": 1702, "symmetry": "Au", "allowed_in": "infrared", "gruneisen_parameter": 0.01, "slope_cm-1_per_GPa": 0.8, "kinetic_energy_and_motion": "H 94%; bends H₂O groups"}, {"frequency_cm-1": 1703, "symmetry": "Ag", "allowed_in": "Raman", "gruneisen_parameter": 0.01, "slope_cm-1_per_GPa": 0.7, "kinetic_energy_and_motion": "H 94%; bends H₂O groups"}, {"frequency_cm-1": 2674, "symmetry": "Ag", "allowed_in": "Raman", "gruneisen_parameter": -0.44, "slope_cm-1_per_GPa": -42.6, "kinetic_energy_and_motion": "H 93%; stretches O–H"}, {"frequency_cm-1": 2680, "symmetry": "Au", "allowed_in": "infrared", "gruneisen_parameter": -0.42, "slope_cm-1_per_GPa": -40.8, "kinetic_energy_and_motion": "H 93%; stretches O–H"}, {"frequency_cm-1": 2742, "symmetry": "Au", "allowed_in": "infrared", "gruneisen_parameter": -0.31, "slope_cm-1_per_GPa": -30.6, "kinetic_energy_and_motion": "H 93%; stretches O–H"}, {"frequency_cm-1": 2742, "symmetry": "Ag", "allowed_in": "Raman", "gruneisen_parameter": -0.3, "slope_cm-1_per_GPa": -29.6, "kinetic_energy_and_motion": "H 93%; stretches O–H"}, {"frequency_cm-1": 2965, "symmetry": "Ag", "allowed_in": "Raman", "gruneisen_parameter": -0.17, "slope_cm-1_per_GPa": -18.6, "kinetic_energy_and_motion": "H 94%; stretches O–H"}, {"frequency_cm-1": 2973, "symmetry": "Au", "allowed_in": "infrared", "gruneisen_parameter": -0.17, "slope_cm-1_per_GPa": -17.9, "kinetic_energy_and_motion": "H 94%; stretches O–H"}, {"frequency_cm-1": 3188, "symmetry": "Au", "allowed_in": "infrared", "gruneisen_parameter": -0.25, "slope_cm-1_per_GPa": -29.2, "kinetic_energy_and_motion": "H 94%; stretches O–H"}, {"frequency_cm-1": 3189, "symmetry": "Ag", "allowed_in": "Raman", "gruneisen_parameter": -0.26, "slope_cm-1_per_GPa": -29.4, "kinetic_energy_and_motion": "H 94%; stretches O–H"}, {"frequency_cm-1": 3541, "symmetry": "Au", "allowed_in": "infrared", "gruneisen_parameter": -0.07, "slope_cm-1_per_GPa": -9.2, "kinetic_energy_and_motion": "H 94%; stretches O–H"}, {"frequency_cm-1": 3542, "symmetry": "Ag", "allowed_in": "Raman", "gruneisen_parameter": -0.07, "slope_cm-1_per_GPa": -9.2, "kinetic_energy_and_motion": "H 94%; stretches O–H"}, {"frequency_cm-1": 3588, "symmetry": "Au", "allowed_in": "infrared", "gruneisen_parameter": -0.04, "slope_cm-1_per_GPa": -5.6, "kinetic_energy_and_motion": "H 94%; stretches O–H"}, {"frequency_cm-1": 3590, "symmetry": "Ag", "allowed_in": "Raman", "gruneisen_parameter": -0.04, "slope_cm-1_per_GPa": -5.5, "kinetic_energy_and_motion": "H 94%; stretches O–H"}, {"frequency_cm-1": 3624, "symmetry": "Au", "allowed_in": "infrared", "gruneisen_parameter": 0.0, "slope_cm-1_per_GPa": -0.4, "kinetic_energy_and_motion": "H 94%; stretches O–H"}, {"frequency_cm-1": 3625, "symmetry": "Ag", "allowed_in": "Raman", "gruneisen_parameter": -0.01, "slope_cm-1_per_GPa": -1.2, "kinetic_energy_and_motion": "H 94%; stretches O–H"}, {"frequency_cm-1": 3635, "symmetry": "Au", "allowed_in": "infrared", "gruneisen_parameter": -0.05, "slope_cm-1_per_GPa": -6.0, "kinetic_energy_and_motion": "H 94%; stretches O–H"}, {"frequency_cm-1": 3641, "symmetry": "Ag", "allowed_in": "Raman", "gruneisen_parameter": -0.04, "slope_cm-1_per_GPa": -4.7, "kinetic_energy_and_motion": "H 94%; stretches O–H"}, {"frequency_cm-1": 3696, "symmetry": "Au", "allowed_in": "infrared", "gruneisen_parameter": 0.02, "slope_cm-1_per_GPa": 2.5, "kinetic_energy_and_motion": "H 94%; stretches O–H"}, {"frequency_cm-1": 3697, "symmetry": "Ag", "allowed_in": "Raman", "gruneisen_parameter": 0.02, "slope_cm-1_per_GPa": 2.4, "kinetic_energy_and_motion": "H 94%; stretches O–H"}], "bulk_modulus_GPa": 28, "percent_change_of_axes_for_1_percent_of_volume": {"a": 0.27, "b": 0.45, "c": 0.26}}, "structure": {"cell": {"a": 6.23, "b": 8.002, "c": 8.017, "alpha": 90.59, "beta": 107.17, "gamma": 90.56}, "sites": [["Ba", "2i", 0.1742, 0.0402, 0.2804], ["O", "2i", 0.159, 0.8455, 0.571], ["O", "2i", 0.1859, 0.8377, 0.9948], ["O", "2i", 0.2118, 0.1741, 0.8356], ["O", "2i", 0.4423, 0.1636, 0.603], ["O", "2i", 0.4921, 0.1821, 0.1502], ["H", "2i", 0.1297, 0.7301, 0.5309], ["H", "2i", 0.1476, 0.2856, 0.8231], ["H", "2i", 0.1609, 0.7239, 0.0264], ["H", "2i", 0.297, 0.8395, 0.6757], ["H", "2i", 0.3156, 0.8293, 0.9426], ["H", "2i", 0.3226, 0.1723, 0.9574], ["H", "2i", 0.3596, 0.1678, 0.6916], ["H", "2i", 0.4712, 0.2998, 0.1698], ["H", "2i", 0.5035, 0.276, 0.6033], ["I", "2i", 0.1667, 0.4978, 0.2855]], "relaxed_in": "r²SCAN+rVV10", "starting_structure": "a measured one from the Crystallography Open Database"}, "ground_state": {"method": "r²SCAN+rVV10", "program": "dft", "energy_above_hull_meV_per_atom": 0, "magnetic_order": "none"}, "notes_on_the_results": {"notes": ["In its harmonic spectrum, by frozen waves, a mode at Γ or on the zone's boundary is too soft, beside the calculation's noise, to be sure of its frequency or that it's real."]}, "run_times": {"this_property": ["r²SCAN+rVV10 relaxation in a fixed cell, 11 runs (32 atoms, 120 k-points): from 21 s (1 step) to 49 s (6 steps) on 16 vCPUs (AMD EPYC), summing to 6.8 min.", "r²SCAN+rVV10 finite-difference Γ-point phonons with their ground state, 3 runs (32 atoms, 24 k-points): 4.9 to 11 min each on 16 vCPUs, summing to 26 min.", "Together these used 8.7 vCPU-hours."]}}